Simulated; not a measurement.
{"formula": "Sr2ZnMoO6", "space_group": "I4/m", "property": "point defect", "of": {"defect": "La on Sr's site"}, "method": {"name": "HSE06 supercell at one k-point, with the atoms held where r²SCAN left them after a search in PBEsol, and corrected for its size", "program": "VASP 6.6.1, with our DFT code for the band gap and the permittivities, and pydefect 0.10.1 for the correction"}, "notes": ["Charges from +1 to −1 were calculated, in a supercell of 60 atoms whose images lie 9.7 Å apart. There, at one mean-value k-point, away from Γ, VASP relaxed ten defect structures with PBEsol, and then, with r²SCAN, the best at each charge that the defect held. A relaxation stops, often at its first step in the second functional, once it is predicted to gain under 4 meV more in the first or 8 meV in the second, and that gain is counted. One that runs out of steps may have up to 50 meV left. The size correction (after Kumagai and Oba) uses a static permittivity of 30 to 37 by axis.", "Only the nearest neighbours are listed, so longer bonds may be left out.", "In such a compound of Mo, HSE06's gap may be too wide as well as too narrow, and the levels' depths err with it.", "The remaining notes are on the crystal's structure and ground state.", "The gap in r²SCAN is typically 20 to 30% too narrow, by our tests."], "caution": "Some of these results are doubtful; see the notes after them.", "structure": {"cell": {"a": 5.562, "c": 8.019}, "sites": [["Sr", "4d", 0, 0.5, 0.25], ["Zn", "2a", 0, 0, 0], ["Mo", "2b", 0, 0, 0.5], ["O", "4e", 0, 0, 0.2607], ["O", "8h", 0.2189, 0.302, 0]], "relaxed_in": "r²SCAN", "starting_structure": "a measured one from the Crystallography Open Database"}, "values": {"host_band_gap_eV": 3.64, "stable_charges": [1, 0], "further_charges_may_be_stable": true, "transition_levels": [{"charges": "+1/0", "above_valence_band_eV": 3.22, "below_conduction_band_eV": 0.42}]}, "ground_state": {"method": "r²SCAN", "program": "our DFT code", "energy_above_hull_meV_per_atom": 3, "magnetic_order": "none"}, "notes_on_the_results": {"notes": ["VASP then ran HSE06 on two of the defect's structures and on the perfect cell, with the atoms held. Those are the states that were stable in r²SCAN or might become so, with any other spin that lay lowest in PBEsol but that neither of the two could hold, and the hybrid hasn't tested any other charge. The valence-band top is the perfect cell's highest level, moved by r²SCAN's step from its k-point to the true top, and the gap of 3.6 eV is HSE06's by our DFT code.", "As the Fermi level rises through the gap, the defect's charge goes from +1 to 0. (+1/0) lies 3.22 eV above the valence-band top and 0.42 eV below the conduction-band bottom. No negative state was found to be stable in the gap (but no starting structure put a second electron into the first one's distortion).", "Counting from the valence-band top, the study from r²SCAN's energies, in the same gap, has (+1/0) at 3.03 eV. That study's energy at a charge of 0 isn't plain r²SCAN's, whose self-interaction tends to spread a carrier. The trapped electron's energy is taken from its orbital, as calculated in the same structure without that carrier.", "At a charge of +1, it has 12 O at 2.50 to 3.07 Å, where Sr had 12 O at 2.59 to 3.05 Å. At a charge of 0, with one unpaired electron and 80% of the atoms' spin on one Mo, it has 12 O at 2.43 to 3.12 Å, where Sr had 12 O at 2.59 to 3.05 Å.", "With self-interaction taken out, the study in r²SCAN traps an electron 0.62 eV from the conduction-band bottom, at a charge of 0. Methods can differ by half an eV or more on such a carrier, even on one structure.", "Where La has a partly filled d or f shell, its levels are less sure, since its structures and spins come from semilocal functionals, and a hybrid too can misplace such a shell. At a charge of −1 the extra electrons spread widely from each of the search's usual starting structures that settled in PBEsol, whose conduction band lies too low. So four distorted starting structures were relaxed again at a k-point where that band lies 0.05 eV higher. None gave a settled structure with those electrons localised in the gap. A DX centre isn't ruled out."], "on_the_method": {"known_error": "Twenty donors' levels were 0.13 eV from measured ones on average, but the eight deeper than 0.1 eV were 0.3 off and the worst 1.2."}}, "run_times": {"this_property": ["Our DFT code, r²SCAN single point (10 atoms, 4×4×4 k-mesh): 12 s on 4 vCPUs (AMD EPYC 7R43).", "Our DFT code, HSE06 single point with band energies (10 atoms, 4×4×4 k-mesh, bands at 4 k-points): 35 s on 16 vCPUs (AMD EPYC).", "Our DFT code, r²SCAN single point with band energies (10 atoms, 6×6×6 k-mesh, bands at 4 k-points): 8 s on 4 vCPUs (AMD EPYC).", "Our DFT code, r²SCAN DFPT Γ-point phonons, permittivity and Born charges with their ground state (10 atoms, 5×5×5 k-mesh, further k-points of its own for the field's response): 21 s on 16 vCPUs (AMD EPYC).", "pydefect, finite-size charge corrections, 17 runs: 2 to 4 s each on 4 vCPUs (AMD EPYC), summing to 43 s.", "Its runs, timed or not, include those on the perfect crystal, and the semilocal search for the defect's structures."]}}